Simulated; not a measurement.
{"formula": "Ru", "space_group": "P6_3/mmc", "property": "sound speeds, the Debye temperature, and rough estimates of the thermal conductivity", "method": {"name": "Christoffel's equation for sound, starting from the crystal as relaxed in OFR2", "program": "VASP 6.6.1", "run_in": "OFR2", "by_quantity": ["Debye temperature, longitudinal speed of sound, transverse speed of sound: OFR2, from the elastic constants"], "in_general": "The elastic constants, from strained cells in the ground state's own method, give the speeds and the Debye temperature. Cahill's model gives the conductivity of a glass, and Slack's formula a rough one for the crystal, with no scattering calculated and the anharmonicity guessed from Poisson's ratio. In our test on 51 measured crystals, with r²SCAN's elastic constants, Slack's was typically off by a factor of 2.6, either way. The ground state's own program gives the stresses. Our own scripts fit the elastic constants to them, and apply the published formulas."}, "structure": {"cell": {"a": 2.696, "c": 4.251}, "sites": [["Ru", "2c", "1/3", "2/3", 0.25]], "relaxed_in": "OFR2", "starting_structure": "a measured one from the Crystallography Open Database"}, "values": {"longitudinal_sound_speed_of_a_polycrystal_in_km/s": 7.05, "shear_sound_speed_of_a_polycrystal_in_km/s": 4.09, "Debye_mean_of_the_sound_speeds_in_km/s": 4.54, "highest_sound_speed_in_any_direction_in_km/s": 7.46, "lowest_sound_speed_in_any_direction_in_km/s": 3.99, "acoustic_impedance_of_a_polycrystal_in_MRayl": 88.4, "Debye_temperature_from_the_elastic_constants_in_K": 569, "least_lattice_thermal_conductivity_at_300_K_by_Cahill's_model_in_W/(m_K)": 1.22, "lattice_thermal_conductivity_at_300_K_by_Slack's_formula_in_W/(m_K)": null}, "notes_on_the_results": {"notes": ["Sound, from the elastic constants by VASP's OFR2: in a polycrystal 7.05 km/s lengthwise and 4.09 in shear, from a bulk modulus of 344 GPa, a shear modulus of 210 GPa and a density of 12.54 g/cm³. Its acoustic impedance is 88.4 MRayl.", "The three waves' speeds in km/s are 7.00, 4.05 and 3.99 along a; 7.46, 3.99 and 3.99 along c. Over all directions they range from 3.99 to 7.46.", "Debye temperature: 569 K, from a mean speed of 4.54 km/s, which is over the single crystal's directions and weights the slowest waves most.", "Cahill's model gives 1.22 W/(m K) at 300 K for the conductivity that its lattice would have as a glass, which is roughly the least that it could have.", "In OFR2 it is a metal, whose electrons carry and scatter heat, so Slack's estimate is left out."]}, "run_times": {"this_calculation": ["The learned potential PET-OMat, finite-difference Hessian to precondition DFT's relaxation, 4 runs (2 atoms): 1 to 11 s each on 4 vCPUs (AMD EPYC), summing to 23 s.", "VASP, OFR2 relaxation in a fixed cell for the elastic constants, 2 runs (2 atoms, 17,100 k-points, 1 step): 89 to 94 s each on 16 vCPUs (AMD EPYC).", "VASP, OFR2 relaxation in a fixed cell for the elastic constants, 2 runs (2 atoms, 17,100 k-points, 2 steps): 7.9 to 11 min each on 32 vCPUs (AMD EPYC).", "Together these used 11 vCPU-hours."]}}